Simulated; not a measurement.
{"formula": "NiTa2O6", "space_group": "P4_2/mnm", "property": "the electronic and static permittivities, Born charges and optical vibrations at Γ", "method": {"name": "the dielectric response, starting from the crystal as relaxed in r²SCAN+D4", "program": "our DFT code", "run_in": "r²SCAN+D4, with HSE06's ε∞", "by_quantity": ["birefringence: HSE06, on the structure from r²SCAN+D4, of the electrons alone, at long wavelengths; in size", "electronic permittivity: HSE06, on the structure from r²SCAN+D4", "refractive index: HSE06, on the structure from r²SCAN+D4, of the electrons alone, at long wavelengths"], "in_general": "Perturbation theory gives the electronic permittivity and, except in most magnets, the Born charges. Where it can't take the ground state's functional, another stands in. Harmonic vibrations give the ions' part. Against measurements, r²SCAN's electronic permittivity was typically 5% off (HSE06's 2%), at worst 31% high or 66% low, and the top frequency 3%. Across 120 crystals, r²SCAN's static permittivity was typically 4% off below 20, and 21% above. Our DFT code gives the electrons' response and force constants. A repeat uses VASP. Our own scripts take slopes where runs give only forces or Berry phases, impose symmetry and sum rules, find the modes, and apply Gonze and Lee's formulas."}, "structure": {"cell": {"a": 4.718, "c": 9.076}, "sites": [["Ni", "2a", 0, 0, 0], ["Ta", "4e", 0, 0, 0.3313], ["O", "4f", 0.3089, 0.3089, 0], ["O", "8j", 0.2974, 0.2974, 0.3265]], "relaxed_in": "r²SCAN+D4", "starting_structure": "a measured one from the Crystallography Open Database"}, "values": {"electronic_permittivity": "4.83 (in HSE06, on the structure from r²SCAN+D4)", "static_permittivity": 29.0, "refractive_index": "2.197 (in HSE06, on the structure from r²SCAN+D4)", "birefringence": "0.1 (in HSE06, on the structure from r²SCAN+D4)", "lowest_optical_vibration_at_Γ_in_cm⁻¹": "31 (in r²SCAN+D4)", "highest_vibration_at_Γ_without_the_longitudinal_shift_in_cm⁻¹": "886 (in r²SCAN+D4)", "highest_vibration_at_Γ_with_the_longitudinal_shift_in_cm⁻¹": 886}, "notes_on_the_results": {"notes": ["Our DFT code calculated the vibrations at Γ and the Born charges in r²SCAN+D4, from the forces and the Berry phases with atoms moved, for the relaxed crystal, in its magnetic order and averaged over that order's domains. Perturbation theory here doesn't take that functional with spin, so the electronic permittivity is HSE06's, on the same structure. The field's k-mesh was a little too coarse. So the response is corrected by half of the change that PBEsol+U shows from that mesh to a converged one, since HSE06's electronic permittivity changed by about that share in our tests. Uncorrected, its mean is 4.79. In our tests HSE06's electronic permittivity was 5% below the measured one in MnO, and 7 to 25% below PBEsol+U's in four oxides.", "Electronic permittivity ε∞, with the ions held: 4.68 in the plane of a and b and 5.12 along c, with a mean of 4.83. Well below the gap and above the vibrations, the mean gives a refractive index of 2.197, and the birefringence is 0.100, with the higher index for a field along c.", "Born charges in e, as means over directions: Ni +2.17 (principal values +1.77, +2.30 and +2.44), Ta +7.38 (principal values +6.14, +7.91 and +8.07), O1 −2.68 (principal values −3.98, −2.85 and −1.20), O2 −2.89 (principal values −5.19, −2.23 and −1.25).", "Static permittivity, with the ions free and the cell held: 26.7 in the plane of a and b and 33.6 along c, with a mean of 29.0. Of the 24.2 that the ions add to the mean, 7.74 comes from the vibration at 283 cm⁻¹ (kinetic energy 71% O and 23% Ni), 4.35 from that at 249 cm⁻¹ (55% O, 33% Ni and 11% Ta) and 4.03 from that at 242 cm⁻¹ (45% Ni, 36% Ta and 20% O). The lowest vibration that adds 0.1 or more is at 140 cm⁻¹ (49% Ni and 44% Ta), and adds 0.10. The polar vibrations' mean frequency, weighted by what each adds and taken over inverse squares, is 257 cm⁻¹.", "Optical vibrations at Γ, without the longitudinal shift, run from 31 to 886 cm⁻¹, and number 51. The lowest one's kinetic energy is 99% Ta, and the highest one's 99% O. With the field that a long polar wave brings, the polar vibrations reach 875 cm⁻¹ at most, so the highest frequency is still the 886 of one that isn't polar.", "For comparison, the crystal was relaxed again and calculated wholly in PBEsol, with a U of 6.2 eV on Ni, without dispersion forces. Its volume there is 0.7% larger. That gives a mean electronic permittivity of 5.66 and a static one of 30.6, with the lowest vibration at 32 cm⁻¹."], "on_the_method": {"caveats": ["Our DFT code calculated the vibrations at Γ and the Born charges in r²SCAN+D4, from the forces and the Berry phases with atoms moved, for the relaxed crystal, in its magnetic order and averaged over that order's domains. Perturbation theory here doesn't take that functional with spin, so the electronic permittivity is HSE06's, on the same structure. The field's k-mesh was a little too coarse. So the response is corrected by half of the change that PBEsol+U shows from that mesh to a converged one, since HSE06's electronic permittivity changed by about that share in our tests. Uncorrected, its mean is 4.79. In our tests HSE06's electronic permittivity was 5% below the measured one in MnO, and 7 to 25% below PBEsol+U's in four oxides."]}}, "run_times": {"this_calculation": ["Our DFT code, r²SCAN+D4 finite-difference Γ-point phonons with their ground state (36 atoms, 32 k-points, spin-polarised): 62 min on 16 vCPUs (Intel Xeon).", "Our DFT code, r²SCAN+D4 single point with Berry-phase polarisation, 31 runs (36 atoms, 72 k-points, spin-polarised): 2.8 to 7.8 min each on 16 vCPUs, summing to 2.4 h.", "Our DFT code, HSE06 single point (36 atoms, 12 k-points, spin-polarised): 4.7 min on 16 vCPUs (AMD EPYC).", "Our DFT code, HSE06 DFPT permittivity and Born charges with their ground state (36 atoms, 12 k-points, spin-polarised): 26 min on 32 vCPUs (AMD EPYC).", "Our DFT code, PBEsol+U single point (36 atoms, 24 k-points, spin-polarised): 1.8 min on 4 vCPUs (AMD EPYC).", "Our DFT code, PBEsol+U single point, 2 runs (36 atoms, 90 k-points, spin-polarised): 29 to 56 s each on 16 vCPUs (AMD EPYC).", "Our DFT code, PBEsol+U single point with band energies, 4 runs (36 atoms, 90 k-points, spin-polarised): from 50 s to 1.9 min (both of those: bands at 15 k-points) on 16 vCPUs, summing to 5.8 min.", "Our DFT code, PBEsol+U DFPT permittivity and Born charges with their ground state, 2 runs (36 atoms, spin-polarised): 2.2 min (12 k-points) and 7.0 min (24 k-points, 96-point k-mesh for the field's response in a reduced basis) on 16 vCPUs (AMD EPYC).", "Our DFT code, PBEsol+U relaxation (36 atoms, 24 k-points, spin-polarised, 6 steps): 48 s on 16 vCPUs (AMD EPYC).", "Our DFT code, PBEsol+U DFPT Γ-point phonons, permittivity and Born charges with their ground state (36 atoms, 24 k-points, 96-point k-mesh for the field's response in a reduced basis, spin-polarised): 58 min on 16 vCPUs (AMD EPYC).", "Together these used 91 vCPU-hours."]}}